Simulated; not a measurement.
{"material": "a (111) superlattice of perovskite SrTiO₃ and LaAlO₃, with 2 and 2 planes of cations in turn, stress-free", "wanted": "its permittivity, soft modes and gap, as a capacitor's dielectric", "series": ["a (111) superlattice of perovskite SrTiO₃ and another oxide, with 2 and 2 planes of cations in turn, stress-free: that oxide changes", "a (hkl) superlattice of perovskite SrTiO₃ and LaAlO₃, with 2 and 2 planes of cations in turn, stress-free: the layers' plane changes", "a (111) superlattice of perovskite SrTiO₃ and LaAlO₃, stress-free: the number of planes of each changes"], "method": "Plane-wave PAW DFT in VASP 6.6.1 (a patched build, r10), at 0 K and without spin, in a neutral periodic cell, Sr₄La₄Ti₄Al₄O₂₄. It has a cutoff of 600 eV, mostly the GW potentials, a correction for Pulay stress, and 8 k-points, moved a quarter of a step off Γ. The learned potential PET-MAD searched for distortions from 34 shaken starts, and PBEsol relaxed its lowest minimum. Each functional relaxed the atoms and the lattice itself, and went on downhill wherever a vibration at Γ was unstable, alone or with a strain, whose stiffness was taken from the learned potential. So only distortions with this cell's period were tried. Force constants are by central differences: along all 117 directions in PBEsol, and along the soft and polar ones (15 in r²SCAN+rVV10 and 15 in the LDA) in the others, with PBEsol's between the rest. Optical permittivities and Born charges are by perturbation theory, which VASP doesn't have for meta-GGAs. So each permittivity that is labelled r²SCAN+rVV10 has that functional's structure and forces, but PBEsol's optical part and Born charges on that structure. For fields of 1 MV/cm, the atoms are relaxed at fixed strain under the field's forces on their zero-field Born charges, with the symmetry that the field leaves. Gaps are on a finer mesh through Γ. A hybrid's is for the r²SCAN+rVV10 structure, as PBEsol's gap there plus the hybrid's change from it on a coarse mesh. The dielectric-dependent hybrid is PBE0 with its share of exact exchange set to 1 over PBEsol's mean optical permittivity there.", "definitions": "Permittivities are relative and at fixed strain, for one domain with classical ions at 0 K, and have no part from moving walls, hopping defects or carriers. a, b and c are the conventional axes of the ideal perovskite structure, as this cell deforms them. Where it shears them, values along a, b and c are along the three perpendicular directions that lie nearest to them. A mean is a third of the trace. A numerical range is for every force constant being 0.1 eV/Å² stiffer or softer, and a permittivity is given as over a value where a direction that carries a dipole is too flat to resolve. The permittivity between two fields is the change in electric displacement over the change in field, each applied to the relaxed cell. An axis's soft mode is the lowest transverse vibration that gives at least a tenth of the ions' permittivity along it, or else the one that gives most. Where several give about a tenth, a slight change in the forces can change which that is. A negative frequency is an imaginary one. A polar distortion is one that allows a polarisation which the ions on their ideal sites wouldn't, and may be only a dopant's off-centring. Shifts are from the nearest ideal sites, less the anions' mean shift. Their polarisation has no part from the electrons, and includes that of the atoms that move around a dopant or vacancy, which isn't ferroelectricity. Space groups hold within 0.012 Å, and coordinations are Hoppe's effective ones. A cell's framework is the bonds of the cations on Ti's sites, up to 1.3 times each one's mean length. The cell counts as its phase while it keeps most of the ideal framework's bonds, gains few others, and keeps roughly its shape, so it may be tilted, distorted, or rebuilt around a dopant.", "known_errors": ["Against measurements, where the first method is judged by marks that were set beforehand. In these checks alone, a cell with any polar distortion counts as having a 1/ε of 0, since none of the measured crystals is ferroelectric.", "1/ε of titanates and KTaO₃ at room temperature, in r²SCAN+rVV10, PBEsol and the LDA: 5 values are off by a mean 46%, 61% and 32%, or with signs −43%, −61% and −12% (mark 20%). That misses. Scored again afterwards, with each polar cell's own permittivity: 5 values are off by a mean 36%, 42% and 32%, or with signs −33%, −41% and −12%.", "1/ε of rutile, titanates and BaZrO₃ under 50 K, in r²SCAN+rVV10, PBEsol and the LDA: 6 values are off by a mean 32%, 49% and 31%, or with signs −27%, −49% and −2.7% (mark 20%). That misses.", "1/ε between undoped oxides or their axes, in r²SCAN+rVV10, PBEsol and the LDA: 20 changes are off by 23%, 24% and 26% of their mean size (mark 50%); the sign is right in 20, 20 and 20 of 20 (mark 80%). That passes. Scored again afterwards, with each polar cell's own permittivity: 20 changes are off by 24%, 26% and 26% of their mean size; the sign is right in 20, 19 and 20 of 20.", "Whether a crystal, alloy or strained film is ferroelectric when cold, in r²SCAN+rVV10, PBEsol and the LDA: it's right in 17, 15 and 17 of 19 (mark 80%). That passes.", "SrTiO₃'s permittivity between ±1 MV/cm at room temperature, from a fit that is probably extrapolated, and which of two directions in rutile a field lowers more, in r²SCAN+rVV10, PBEsol and the LDA: 1 value is off by 39%, 54% and 17%, or with signs 39%, 54% and 17% (mark 30%); the sign is right in 1, 1 and 1 of 1 (mark 100%). That misses.", "Undoped oxides' soft modes at room temperature, in r²SCAN+rVV10, PBEsol and the LDA: 11 values are off by a mean 17%, 27% and 15%, or with signs −14%, −27% and −9% (mark 15%). That misses.", "Undoped oxides' lattice constants at room temperature, in r²SCAN+rVV10, PBEsol and the LDA: 12 values are off by a mean 0.2%, 0.3% and 1.2%, or with signs −0.2%, −0.3% and −1.2% (mark 0.5%). That passes.", "Undoped oxides' optical permittivity, which for the first method is PBEsol's on its structure, in r²SCAN+rVV10, PBEsol and the LDA: 7 values are off by a mean 15%, 16% and 15%, or with signs 15%, 16% and 15% (mark 10%). That misses.", "Undoped oxides' gaps, mostly optical ones, in HSE06, the dielectric-dependent hybrid, r²SCAN+rVV10, PBEsol and the LDA: 18 values are off by a mean 8%, 6%, 29%, 42% and 40%, or with signs −2.6%, 3.0%, −29%, −42% and −40% (mark 10%); 11 changes are off by 38%, 20%, 38%, 48% and 43% of their mean size (mark 50%); the sign is right in 10, 11, 10, 9 and 10 of 11 (mark 80%). That passes.", "No superlattice has a check against measurements.", "Undoped SrTiO₃ is slightly ferroelectric here in r²SCAN+rVV10 and PBEsol, but not in the LDA, so a change that undoes this can raise its permittivity. The real crystal isn't polar even when cold, because of its ions' quantum motion, which is left out here.", "A ferroelectric cell's permittivity is that of one frozen domain. So a dopant or strain that makes it more polar can lower it here, and yet raise it at room temperature, by bringing the Curie point nearer. No such permittivity has a check against measurements.", "A finer k-mesh moved a soft mode's force constant by up to 0.1 eV/Å² in rutile, anatase and SrTiO₃, which is about 3% of a permittivity of 100, and 30% of one of 1,000. Equivalent axes can differ by as much. Four cases were repeated whole on finer meshes, which moved their gaps by under 1%.", "In the first 63 repeats in Quantum ESPRESSO, with other potentials, PBEsol's 1/ε differed by a median 3%. Soft crystals differed more: KTaO₃'s permittivity was about 330 here and 2,500 there, and BaO's 109 and 75.", "The learned potential slightly favours polar forms. Of the first 135 cells that were searched again from another seed, two ended lower, by 1 and 4 meV per formula unit. "], "doubts": ["Some of these results are doubtful; see the notes after them."], "static_permittivity_normal_to_the_layers": {"r²SCAN+rVV10": 41.9, "PBEsol": 46.2, "LDA": 41.5}, "static_permittivity_along_a_b_c": {"r²SCAN+rVV10": [41.6, 41.6, 41.6], "PBEsol": [44.8, 45.3, 44.8], "LDA": [40.6, 42.1, 40.6]}, "mean_static_permittivity": {"r²SCAN+rVV10": 41.6, "PBEsol": 44.9, "LDA": 41.1}, "principal_static_permittivities": {"r²SCAN+rVV10": [41.4, 41.4, 41.9], "PBEsol": [44.2, 44.4, 46.2], "LDA": [39.4, 41.3, 42.6]}, "optical_permittivity_along_a_b_c": {"PBEsol on the r²SCAN+rVV10 structure": [5.31, 5.31, 5.31], "PBEsol": [5.29, 5.29, 5.28], "LDA": [5.29, 5.29, 5.27]}, "normal to the layers": {"static_permittivity's_numerical_range": {"r²SCAN+rVV10": [41.0, 42.8], "PBEsol": [45.1, 47.4], "LDA": [40.5, 43.3]}, "permittivity_between_fields_of_±1_MV_per_cm": {"r²SCAN+rVV10": 42.0, "PBEsol": 46.1, "LDA": 41.5}, "polarisation_gained_in_each_field_uC_per_cm2": {"r²SCAN+rVV10": [3.7, 3.55], "PBEsol": [4.09, 3.89], "LDA": [3.64, 3.53]}, "energy_stored_in_each_field_J_per_cm3": {"r²SCAN+rVV10": [1.87, 1.76], "PBEsol": [2.07, 1.92], "LDA": [1.83, 1.75]}}, "soft_mode_along_a_b_c_per_cm": {"r²SCAN+rVV10": [43, 43, 43], "PBEsol": [142, 38, 39], "LDA": [152, 36, 38]}, "its_share_of_the_ions'_permittivity": {"r²SCAN+rVV10": [0.11, 0.11, 0.11], "PBEsol": [0.22, 0.14, 0.11], "LDA": [0.22, 0.16, 0.12]}, "the_cell's_lowest_and_highest_optical_vibration_per_cm": {"PBEsol": [38, 811]}, "gap_eV": {"r²SCAN+rVV10": 3.1, "PBEsol": 2.75, "LDA": 2.74, "HSE06": 4.28, "dielectric-dependent hybrid": 4.45}, "dielectric-dependent_hybrid's_share_of_exact_exchange": 0.188, "space_group": {"r²SCAN+rVV10": "R3, whose arrangement is itself polar", "PBEsol": "P1, with a polar distortion", "LDA": "P1, with a polar distortion"}, "a_b_c_A": {"r²SCAN+rVV10": [3.839, 3.839, 3.839], "PBEsol": [3.836, 3.836, 3.835], "LDA": [3.804, 3.805, 3.799]}, "angles_deg": {"r²SCAN+rVV10": [90.0, 90.0, 90.0], "PBEsol": [90.1, 90.1, 90.1], "LDA": [90.0, 90.0, 90.1]}, "volume_per_formula_unit_A3": {"r²SCAN+rVV10": 56.59, "PBEsol": 56.43, "LDA": 54.99}, "mean_polar_shift_of_Ti_along_a_b_c_A": {"r²SCAN+rVV10": [-0.032, -0.032, -0.032], "PBEsol": [-0.033, -0.033, -0.033], "LDA": [-0.032, -0.028, -0.03]}, "polarisation_of_the_ions'_shifts_by_formal_charges_uC_per_cm2": {"r²SCAN+rVV10": 3.9, "PBEsol": 4.6, "LDA": 4.2}, "mean_angle_at_the_anions_that_join_octahedra_deg": {"r²SCAN+rVV10": 170.5, "PBEsol": 168.4, "LDA": 168.9}, "what_explains_them_in_r²SCAN+rVV10": {"by_element": {"Sr": {"mean_bond_A": 2.716, "shortest_bond_A": 2.583, "coordination": 11.5, "largest_shift_A": 0.07, "mean_PBEsol_born_charge_along_a_b_c_e": [2.61, 2.61, 2.61]}, "La": {"mean_bond_A": 2.66, "shortest_bond_A": 2.536, "coordination": 11.1, "largest_shift_A": 0.04, "mean_PBEsol_born_charge_along_a_b_c_e": [4.35, 4.35, 4.35]}, "Ti": {"mean_bond_A": 1.94, "shortest_bond_A": 1.902, "coordination": 5.9, "largest_shift_A": 0.1, "mean_PBEsol_born_charge_along_a_b_c_e": [6.0, 6.0, 6.0]}, "Al": {"mean_bond_A": 1.909, "shortest_bond_A": 1.899, "coordination": 6.0, "largest_shift_A": 0.04, "mean_PBEsol_born_charge_along_a_b_c_e": [3.42, 3.42, 3.42]}, "O": {"largest_shift_A": 0.19, "mean_PBEsol_born_charge_along_a_b_c_e": [-2.73, -2.73, -2.73]}}, "framework's_bonds": {"ideal": 48, "lost": 0, "new": 0}, "valence_edge": {"over_the_mean_potential_at_the_oxygen_cores_eV": 122.02, "elements'_shares": {"O": 0.96}}, "conduction_edge": {"over_the_mean_potential_at_the_oxygen_cores_eV": 125.12, "elements'_shares": {"Ti": 0.85, "O": 0.09}}}, "changes": {"from": "perovskite SrTiO₃, stress-free", "1000 over the mean static permittivity": {"r²SCAN+rVV10": 22.5, "PBEsol": 19.1, "LDA": 22.8, "methods_agree_on_the_sign": "yes"}, "the gap, in eV": {"r²SCAN+rVV10": 0.72, "PBEsol": 0.63, "LDA": 0.76, "HSE06": 0.79, "dielectric-dependent hybrid": 1.03, "methods_agree_on_the_sign": "yes"}}, "r²SCAN+rVV10_structure": {"cell_A": [[3.839, -3.839, 0.0], [3.84, 3.84, 7.679], [-3.839, -3.839, 7.677]], "fractional_positions": {"Sr": "0.4999 0.9931 0.5023; 0.5000 0.2469 0.7510; 0.9999 0.9931 0.0023; 0.0000 0.2469 0.2510", "La": "0.0000 0.5060 0.4980; 0.0000 0.7498 0.7501; 0.5000 0.5060 0.9980; 0.5000 0.7498 0.2501", "Ti": "0.0000 0.1147 0.6284; 0.0000 0.3749 0.8750; 0.5000 0.1147 0.1284; 0.5000 0.3749 0.3750", "Al": "0.5000 0.6309 0.6230; 0.5000 0.8713 0.8762; 0.0000 0.6309 0.1230; 0.0000 0.8713 0.3762", "O": "0.9779 0.9952 0.5008; 0.2620 0.9950 0.7411; 0.0244 0.2548 0.7465; 0.7595 0.9953 0.7629; 0.4779 0.9952 0.0008; 0.2595 0.9953 0.2629; 0.7620 0.9950 0.2411; 0.5244 0.2548 0.2465; 0.2353 0.2547 0.4873; 0.7411 0.2551 0.5114; 0.4671 0.5072 0.4982; 0.2671 0.5072 0.7635; 0.7651 0.5069 0.7310; 0.5326 0.7470 0.7531; 0.2411 0.2551 0.0114; 0.9671 0.5072 0.9982; 0.2651 0.5069 0.2310; 0.0326 0.7470 0.2531; 0.2309 0.7472 0.5161; 0.7353 0.2547 0.9873; 0.7671 0.5072 0.2635; 0.7370 0.7469 0.4838; 0.2370 0.7469 0.9838; 0.7309 0.7472 0.0161"}}, "notes_on_the_results": {"doubts": ["The cell has a polar distortion in PBEsol and the LDA but not in r²SCAN+rVV10, so their static permittivities may lie on opposite sides of a polar instability.", "In PBEsol and the LDA the cell is polar, so its permittivity may be a frozen ferroelectric's, and far from that at room temperature."]}, "run_times": ["a search with the learned potential PET-MAD, 3 runs (20 to 40 atoms): 97 to 157 s each on 16 vCPUs (AMD EPYC).", "PBEsol relaxation in VASP, 2 runs (40 atoms): 401 to 523 s each on 32 vCPUs (AMD EPYC).", "PBEsol forces on displaced atoms in VASP, 7 runs (40 atoms): 1,524 to 2,356 s each on 32 vCPUs (AMD EPYC, Intel Xeon).", "r²SCAN+rVV10 relaxation in VASP (40 atoms): 933 s on 32 vCPUs (Intel Xeon).", "PBEsol permittivity and Born charges by perturbation theory in VASP, 2 runs (40 atoms): 1,436 to 1,925 s each on 32 vCPUs (AMD EPYC, Intel Xeon).", "r²SCAN+rVV10 forces on displaced atoms in VASP, 4 runs (40 atoms): 1,117 to 1,371 s each on 32 vCPUs (AMD EPYC, Intel Xeon).", "r²SCAN+rVV10 relaxation under constant forces in VASP, 2 runs (40 atoms): 906 to 1,332 s each on 32 vCPUs (AMD EPYC).", "r²SCAN+rVV10 levels on a fine mesh in VASP (40 atoms): 861 s on 32 vCPUs (AMD EPYC).", "PBEsol relaxation under constant forces in VASP, 2 runs (40 atoms): 350 to 479 s each on 32 vCPUs (AMD EPYC).", "PBEsol levels on a fine mesh in VASP, 2 runs (40 atoms): 423 to 529 s each on 32 vCPUs (AMD EPYC).", "LDA relaxation in VASP (40 atoms): 696 s on 32 vCPUs (Intel Xeon).", "LDA forces on displaced atoms in VASP, 2 runs (40 atoms): 857 to 974 s each on 32 vCPUs (AMD EPYC, Intel Xeon).", "LDA permittivity and Born charges by perturbation theory in VASP (40 atoms): 1,299 s on 32 vCPUs (AMD EPYC).", "LDA relaxation under constant forces in VASP, 2 runs (40 atoms): 284 to 454 s each on 32 vCPUs (AMD EPYC, Intel Xeon).", "LDA levels on a fine mesh in VASP (40 atoms): 534 s on 32 vCPUs (AMD EPYC).", "HSE06 single point in VASP, 3 runs (20 to 40 atoms): 255 to 1,099 s each on 32 vCPUs (AMD EPYC).", "dielectric-dependent hybrid single point in VASP (40 atoms): 635 s on 32 vCPUs (AMD EPYC).", "PBEsol relaxation in VASP, 6 runs (20 atoms): 97 to 380 s each on 16 vCPUs (AMD EPYC, Intel Xeon).", "PBEsol forces on displaced atoms in VASP, 4 runs (20 atoms): 868 to 1,289 s each on 16 vCPUs (AMD EPYC, Intel Xeon).", "r²SCAN+rVV10 relaxation in VASP, 3 runs (20 atoms): 293 to 1,237 s each on 16 vCPUs (AMD EPYC).", "PBEsol permittivity and Born charges by perturbation theory in VASP, 2 runs (20 atoms): 805 to 1,308 s each on 16 vCPUs (AMD EPYC).", "r²SCAN+rVV10 forces on displaced atoms in VASP, 5 runs (20 atoms): 537 to 840 s each on 16 vCPUs (AMD EPYC).", "LDA relaxation in VASP, 2 runs (20 atoms): 229 to 856 s each on 16 vCPUs (AMD EPYC).", "LDA forces on displaced atoms in VASP, 3 runs (20 atoms): 135 to 360 s each on 16 vCPUs (AMD EPYC).", "PBEsol levels on a fine mesh in VASP, 2 runs (20 atoms): 130 to 176 s each on 16 vCPUs (AMD EPYC)."]}